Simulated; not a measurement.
{"formula": "BaW2TeO9", "space_group": "P2_1", "property": "point defect", "of": {"defect": "F on O's site", "site": ["O", "2a", 0.0117, 0.144, 0.7037]}, "method": {"name": "HSE06 supercell at one k-point, with the atoms held where r²SCAN left them after a search in PBEsol, and corrected for its size", "program": "VASP 6.6.1, with our DFT code for the band gap and the permittivities, and pydefect 0.10.1 for the correction"}, "notes": ["Only the nearest neighbours are listed, so longer bonds may be left out.", "The remaining notes are on the crystal's structure and ground state.", "A real form can lie above another if it is made at high pressure or temperature. DFT can also misrank two forms, as r²SCAN puts rutile above anatase, and hcp Co above bcc.", "In a wide-gap oxide of Ti, V, Nb, Ta, Mo or W, the gap in r²SCAN is typically 0 to 15% below the measured edge of absorption, by our tests."], "caution": "Some of these results are doubtful; see the notes after them.", "structure": {"cell": {"a": 5.518, "b": 7.471, "c": 8.914, "beta": 90.38}, "sites": [["Ba", "2a", 0.2339, 0, 0.4372], ["W", "2a", 0.2797, 0.5201, 0.2638], ["W", "2a", 0.2777, 0.6985, 0.8243], ["Te", "2a", 0.1231, 0.2588, 0.9134], ["O", "2a", 0.0117, 0.144, 0.7037], ["O", "2a", 0.0399, 0.4813, 0.8289], ["O", "2a", 0.0494, 0.3413, 0.1254], ["O", "2a", 0.2074, 0.6779, 0.0564], ["O", "2a", 0.2123, 0.7195, 0.6314], ["O", "2a", 0.2692, 0.3719, 0.416], ["O", "2a", 0.4668, 0.9047, 0.8562], ["O", "2a", 0.4826, 0.0463, 0.1712], ["O", "2a", 0.478, 0.6844, 0.3334]], "relaxed_in": "r²SCAN", "starting_structure": "a measured one from the Crystallography Open Database"}, "values": {"host_band_gap_eV": 4.61, "stable_charges": [1, 0, -1], "transition_levels": [{"charges": "+1/0", "above_valence_band_eV": 3.89, "below_conduction_band_eV": 0.72}, {"charges": "0/-1", "above_valence_band_eV": 3.94, "below_conduction_band_eV": 0.67}]}, "ground_state": {"method": "r²SCAN", "program": "our DFT code", "energy_above_hull_meV_per_atom": 8, "magnetic_order": "none"}, "notes_on_the_results": {"notes": ["Charges from +1 to −1 were calculated, in a supercell of 104 atoms whose images lie 11.6 Å apart. There, at one mean-value k-point, away from Γ, VASP relaxed 13 defect structures with PBEsol, and then, with r²SCAN, the best at each charge that the defect held. A relaxation stops, often at its first step in the second functional, once it is predicted to gain under 4 meV more in the first or 8 meV in the second, and that gain is counted. One that runs out of steps may have up to 50 meV left. The size correction (after Kumagai and Oba) uses a static permittivity of 13 to 23 by axis. Of three sites it is on the one that is lowest at a charge of +1, by 0.15 and 0.29 eV in PBEsol. Its other charges were started only there, and on another site its levels may differ. Of the nine sites that O has, only three were calculated.", "VASP then ran HSE06 on four of the defect's structures and on the perfect cell, with the atoms held. Those are the states that were stable in r²SCAN or might become so, and the hybrid hasn't tested any other charge. The valence-band top is the perfect cell's highest level, moved by r²SCAN's step from its k-point to the true top, and the gap of 4.6 eV is HSE06's by our DFT code. These values leave out spin–orbit coupling, which narrows the ground state's gap by 0.08 eV.", "As the Fermi level rises through the gap, the defect's charge goes from +1 to 0, then −1. (+1/0) lies 3.89 eV above the valence-band top and 0.72 eV below the conduction-band bottom. (0/−1) lies 3.94 eV above the valence-band top and 0.67 eV below the conduction-band bottom.", "Counting from the valence-band top, the study from r²SCAN's energies, in the same gap, has (+1/0) at 3.57 eV; (0/−1) unsettled at 4.06 eV. That study's energy at a charge of 0 isn't plain r²SCAN's, whose self-interaction tends to spread a carrier. The trapped electron's energy is taken from its orbital, as calculated in the same structure without that carrier.", "At a charge of +1, it has 1 W at 2.06 Å, 1 Te at 2.43 Å and 1 Ba at 2.80 Å, where O had 1 W at 1.88 Å, 1 Te at 2.14 Å and 1 Ba at 2.89 Å. At a charge of 0, with one unpaired electron and 77% of the atoms' spin on one W, it has 1 W at 2.08 Å, 1 Te at 2.45 Å and 1 Ba at 2.75 Å, where O had 1 W at 1.88 Å, 1 Te at 2.14 Å and 1 Ba at 2.89 Å. At a charge of −1, it has 1 W at 1.99 Å and 1 Ba at 2.74 Å, where O had 1 W at 1.88 Å, 1 Te at 2.14 Å and 1 Ba at 2.89 Å (of which 1 Te is now 2.85 Å away), and lies 0.3 Å off the site.", "With self-interaction taken out, the study in r²SCAN traps an electron 1.04 eV from the conduction-band bottom, at a charge of 0. Methods can differ by half an eV or more on such a carrier, even on one structure.", "The charge 0 is stable by only 0.02 eV, which is within this method's error, so it may not be stable at all. In the study in r²SCAN, the last electron at a charge of −1 is bound hardly more deeply, if at all, than one that traps itself in the perfect crystal, which gains 0.67 eV with its self-interaction avoided. So it may belong or pass to the host, and that charge may not be stable. In such a compound of W, HSE06's gap may be too wide as well as too narrow, and the levels' depths err with it.", "The remaining notes are on the crystal's structure and ground state.", "The crystal lies 8 meV per atom above another structure of this formula, in space group Pnma."], "on_the_method": {"known_error": "Twenty donors' levels were 0.13 eV from measured ones on average, but the eight deeper than 0.1 eV were 0.3 off and the worst 1.2."}}, "run_times": {"this_property": ["Our DFT code, HSE06 single point with band energies (26 atoms, 16 k-points, bands at 5 k-points): 3.2 min on 16 vCPUs (AMD EPYC).", "Our DFT code, r²SCAN single point with band energies (26 atoms, 48 k-points, bands at 4 k-points): 15 s on 16 vCPUs (AMD EPYC).", "Our DFT code, r²SCAN DFPT Γ-point phonons, permittivity and Born charges with their ground state (26 atoms, 24 k-points, further k-points of its own for the field's response): 88 s on 16 vCPUs (AMD EPYC).", "pydefect, finite-size charge corrections, 17 runs: 2 to 3 s each on 4 vCPUs (AMD EPYC), summing to 44 s.", "Its runs, timed or not, include those on the perfect crystal, and the semilocal search for the defect's structures."]}}